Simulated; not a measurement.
{"formula": "CsK2PuCl6", "space_group": "R3", "property": "magnetic ground state among collinear orders", "method": {"name": "r²SCAN+rVV10", "program": "dft", "known_error": "On compounds of Ce, Yb and the actinides in our tests, it told rightly whether a magnet has a net moment or is an antiferromagnet in 29 of 41, and gave moments to 30 of 43 that have no magnetic order."}, "notes": ["The moments are spins alone, and a site's is that within a sphere whose radius is about 0.4 of its atom's shortest bond.", "The values with spin–orbit coupling rest on a further run, with no atom moved and the spins started along c. All the others leave it out. A small change in an actinide's spin doesn't show that the coupling matters little.", "A partly filled 5f shell has several states in r²SCAN, and a calculation can end in one that is up to 0.1 eV per atom above the lowest, with another gap and another ranking of the magnetic orders.", "The moments on plutonium are the spins alone, without the orbital moment, which opposes the spin and is usually as large or larger. The real moments on plutonium, and their order, may be quite different, or they may vanish. With five 5f electrons plutonium's real moment is about 1 μB at most, and with six it is zero, so a larger spin here doesn't mean a larger real moment.", "r²SCAN puts the filled 5f levels of plutonium too high and the empty ones too low, so the real gap may be much wider than r²SCAN's, as it was by 1.5 to 2 eV in our tests of three dioxides.", "With spin–orbit coupling a gap in r²SCAN+rVV10 is usually too narrow, so it needn't be nearer the real one than the gap without."], "caution": "Some of these results are doubtful; see the notes after them.", "values": {"magnetic_order": "ferromagnetic", "kind_of_order_is_decided_in_this_method": false, "net_moment_μB_per_formula_unit": 5.0, "magnetisation_T": 0.16, "site_moments_μB": {"Pu": 4.71}, "with_spin_orbit": {"sizes_of_spin_moments_μB": {"Pu": 4.55}, "net_spin_moment_μB_per_formula_unit": 4.85}, "without_it_on_the_same_k_points": {"sizes_of_spin_moments_μB": {"Pu": 4.71}, "net_spin_moment_μB_per_formula_unit": 5.0}, "list_of_orders_from_another_structure_or_filling": [{"order": "spins opposed in 2/3 of the Pu–Pu pairs at 7.71 Å and 1/3 at 8.19 Å", "energy_meV_per_magnetic_atom": -22}, {"order": "spins opposed in 2/3 of the Pu–Pu pairs at 7.71 Å and half at 8.19 Å", "energy_meV_per_magnetic_atom": -21}, {"order": "spins opposed in 2/3 of the Pu–Pu pairs at 7.71 Å and 2/3 at 8.19 Å", "energy_meV_per_magnetic_atom": -18.5}, {"order": "parallel spins", "energy_meV_per_magnetic_atom": 0}]}, "structure": {"cell": {"a": 7.789, "c": 20.241}, "sites": [["Cs", "3a", 0, 0, 0], ["K", "3a", 0, 0, 0.2069], ["K", "3a", 0, 0, 0.7271], ["Pu", "3a", 0, 0, 0.5224], ["Cl", "9b", 0.0446, 0.3551, 0.119], ["Cl", "9b", 0.0898, 0.7099, 0.2763]], "relaxed_in": "r²SCAN+rVV10", "starting_structure": "a calculated one from the Alexandria database"}, "ground_state": {"method": "r²SCAN+rVV10", "program": "dft", "energy_above_hull_meV_per_atom": 65}, "notes_on_the_results": {"notes": ["By their coarse meshes of k-points, the list's energies can be several meV off.", "The magnetic order is undecided, since the lowest states are too close to rank with confidence. One of them has opposed spins and no net moment, and the values are for another.", "This is the lowest state found from five collinear starts. The list's distances and energies, per Pu, are from rougher runs with fewer k-points, on the structure to which parallel spins first relaxed. With the two compared states relaxed and with the full k-points, the best other state lies within 0.1 meV per Pu of it. The list leaves out further states, from 0.0 up.", "Parallel spins gain 34 meV per Pu by a distortion that changes the crystal's symmetry, to which an opposed order led, and the comparison allows for that. Much of that gain may come from another filling of the f orbitals, and not from the atoms' moves.", "A distortion to a lower symmetry strains the crystal by up to 0.5% and shifts atoms by up to 0.05 Å, which is averaged out in the structure that is given. Before that averaging, Pu has 6 Cl (1 at 2.72, 3 at 2.73 and 2 at 2.75 Å).", "The list is from before parallel spins gained 34 meV per Pu, so its differences hold much of that gain, and aren't couplings of the spins."]}}